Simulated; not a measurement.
{"formula": "Ca2AgNpO6", "space_group": "C2/m", "property": "effective masses", "method": {"name": "r²SCAN without spin–orbit coupling or phonons, as the bare bands' conductivity masses, averaged over each edge's carriers at 300 K", "program": "The DFT code and BoltzTraP2 26.3.1", "known_error": "We have no test on magnets or on bands as narrow as its electrons', whose masses depend strongly on the functional, and whose real carriers often hop as small polarons."}, "notes": ["A carrier's mass is the harmonic mean over directions.", "The distance to the next band is the least at one k-point, among the states within 0.1 eV of the edge.", "The masses are averaged over magnetic domains.", "The moments are held in their order, which a real crystal may have lost at 300 K. Another order, even of nearly the same energy, can halve or double a heavy mass.", "Values are capped at 50 mₑ. A heavier mass is only rough, and the interpolation's noise can make it far too light.", "In reality an actinide's 5f bands are much changed by spin–orbit coupling and by correlation, which are left out, so the figures for any edge that is made of them are only a rough guide.", "The remaining notes are on the crystal's structure and ground state.", "A partly filled 5f shell has several states in r²SCAN, and a calculation can end in one that is up to 0.1 eV per atom above the lowest, with another gap and another ranking of the magnetic orders.", "The ground state's moments on neptunium are the spins alone, without the orbital moments that spin–orbit coupling brings. The real moments on neptunium, and their order, may be quite different, or they may vanish.", "r²SCAN puts the filled 5f levels of neptunium too high and the empty ones too low, so the real gap may be much wider than r²SCAN's, as it was by 1.5 to 2 eV in our tests of three dioxides.", "r²SCAN can choose the wrong magnetic order, or give one to a crystal that really has none."], "caution": "Some of these results are doubtful; see the notes after them.", "structure": {"cell": {"a": 10.747, "b": 5.675, "c": 5.515, "beta": 120.28}, "sites": [["Ag", "2a", 0, 0, 0], ["Ca", "4i", 0.2509, 0, 0.802], ["Np", "2d", 0, 0.5, 0.5], ["O", "4i", 0.3094, 0, 0.4581], ["O", "8j", 0.0854, 0.2502, 0.833]], "relaxed_in": "r²SCAN", "starting_structure": "a calculated one from the Alexandria database"}, "values": {"electron_mass_mₑ": 3.6, "electron_masses_by_direction_mₑ": {"along c": 2.1, "along b": 2.8, "normal to the bc plane": "over 50"}, "electron_density_of_states_mass_mₑ": 7.8, "effective_density_of_conduction_states_at_300_K_per_cm3": 5.5e+20, "distance_to_the_next_conduction_band_of_its_spin_eV": 1.09, "hole_mass_mₑ": 2.9, "hole_masses_by_direction_mₑ": {"along c": 1.6, "along b": 2.6, "normal to the bc plane": 48}, "hole_density_of_states_mass_mₑ": 5.9, "effective_density_of_valence_states_at_300_K_per_cm3": 3.6e+20, "distance_to_the_next_valence_band_of_its_spin_eV": 0.19}, "ground_state": {"method": "r²SCAN", "program": "dft", "energy_above_hull_meV_per_atom": 58, "magnetic_order": "antiferromagnetic"}, "notes_on_the_results": {"notes": ["Electrons: 2.14 mₑ along c, 2.79 along b and 110 normal to the bc plane, with a harmonic mean of 3.59. Their density-of-states mass, with all bands and valleys, is 7.83 mₑ. At the edge's own wavevector, the next band of its spin lies 1.33 eV higher. Among the states within 0.1 eV of the edge, that vertical distance falls to about 1.09 eV.", "The gap of these bands, 0.63 eV, is well under HSE06's, 1.88, so their edges may be other states than the real ones, or have other shapes.", "The magnetic cell is twice as large as the crystal's primitive cell. That folds the bands, so the next band can be the same one, brought from another wavevector."]}, "run_times": {"this_property": ["r²SCAN single point with band energies, 6 runs (20 atoms, 128 k-points, spin-polarised): from 87 s (bands at 2 k-points) to 2.9 min (bands at 268 k-points) on 16 vCPUs (Intel Xeon), summing to 14 min.", "BoltzTraP2, band interpolation and Boltzmann transport (20 atoms, 6 bands, 619 irreducible k-points): 7 s on 4 vCPUs (AMD EPYC).", "Together these used 3.7 vCPU-hours."]}}